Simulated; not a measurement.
{"formula": "ScMgZrIn", "space_group": "Pmmm", "property": "Bader charges", "method": {"name": "r²SCAN, with Bader's analysis of the density", "program": "our DFT code", "known_error": "In our tests on over 100 crystals, our DFT code's and VASP's mean charges of an element differed by 0.01 e in the median, and by about 0.3 e at most, in perchlorates, where our DFT code's match a calculation with all the electrons."}, "notes": ["A Bader charge is not an oxidation state: in a salt it's usually smaller, and in an alloy it also counts how the atoms share the space.", "Our own script averages the atoms' charges, and gives any maximum of the density on a bond between two like atoms of a non-metal or metalloid to those atoms.", "Electrons between the atoms, as in an electride, count as an atom's unless the density has a maximum there.", "The remaining notes are on the crystal's structure and ground state.", "r²SCAN can give a metal moments that are too large, or that the real one lacks, and can choose the wrong order."], "caution": "The crystal's structure or ground state is in some doubt; see the notes after the results.", "values": {"mean_charges_e": {"Sc": 1.18, "Mg": 1.14, "Zr": -0.21, "In": -2.12}, "mean_basin_volumes_Å3": {"Sc": 14.3, "Mg": 9.3, "Zr": 28.0, "In": 37.1}}, "structure": {"cell": {"a": 4.417, "b": 4.452, "c": 4.519}, "sites": [["Sc", "1a", 0, 0, 0], ["Mg", "1f", 0.5, 0.5, 0], ["Zr", "1g", 0, 0.5, 0.5], ["In", "1d", 0.5, 0, 0.5]], "relaxed_in": "r²SCAN", "starting_structure": "a calculated one from the Alexandria database"}, "ground_state": {"method": "r²SCAN", "program": "our DFT code", "energy_above_hull_meV_per_atom": 19, "magnetic_order": "antiferromagnetic", "kind_of_order_is_decided_in_this_method": false}, "notes_on_the_results": {"notes": ["The remaining notes are on the crystal's structure and ground state.", "The magnetic order is undecided, since the lowest states are too close to rank with confidence."]}, "run_times": {"this_property": ["Our DFT code, r²SCAN single point with Bader charges (8 atoms, 1,210 k-points, spin-polarised): 44 s on 16 vCPUs (AMD EPYC)."]}}